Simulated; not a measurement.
{"formula": "NiMn2O4", "space_group": "Fdd2", "property": "a calculation that gave no result", "of": {"calculation": "magnetocrystalline anisotropy", "settings": {"functional": "r2SCAN", "self-consistent": false}}, "method": {"name": "magnetocrystalline anisotropy, for the crystal as relaxed in r²SCAN+U (U = 2.4 eV on Ni and 1.7 eV on Mn)", "program": "dft"}, "notes": ["The remaining notes are on the crystal's structure and ground state.", "In our tests on oxides, the gap in r²SCAN with a U missed measured ones by 0.5 eV on average, and was about as often too wide as too narrow.", "r²SCAN+U can choose the wrong magnetic order, or give one to a crystal that really has none."], "structure": {"cell": {"a": 8.3, "b": 9.401, "c": 7.722}, "sites": [["Ni", "8a", 0, 0, 0], ["Mn", "16b", 0.1168, 0.127, 0.6083], ["O", "16b", 0.0999, 0.115, 0.3593], ["O", "16b", 0.1152, 0.3798, 0.1059]], "relaxed_in": "r²SCAN+U (U = 2.4 eV on Ni and 1.7 eV on Mn)", "starting_structure": "a calculated one from the Materials Project"}, "ground_state": {"method": "r²SCAN+U", "program": "dft", "energy_above_hull_meV_per_atom": 68, "magnetic_order": "antiferromagnetic"}, "notes_on_the_results": {"notes": ["The anisotropy is not settled, since the spins' response to spin–orbit coupling comes out unstable. An unstable response may be the method's fault, or the calculated collinear order may be no minimum.", "The remaining notes are on the crystal's structure and ground state.", "The crystal lies 68 meV per atom above another structure of this formula, one built by analogy with a form of NiAl₂O₄, in space group P4_122."]}, "run_times": {"this_calculation": ["r²SCAN single point with force-theorem magnetic anisotropy, stopped by an error, 3 runs (14 atoms, 4×4×4 k-mesh, spin-polarised): 39 to 75 s each on 16 vCPUs (Intel Xeon), summing to 2.6 min."]}}